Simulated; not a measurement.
{"formula": "BaAg2Te2", "space_group": "Pnma", "property": "electric field gradients and quadrupole couplings", "method": {"name": "r²SCAN+rVV10", "program": "our DFT code", "known_error": "In our tests on 74 crystals, 83 quadrupole couplings of various elements lay typically 10% from the measured ones, and within 25% four times in five, though small ones can be far off."}, "notes": ["The gradients are for atoms at rest. Vzz is the tensor's principal value of largest size. A coupling is the size of eQVzz/h, for the isotope's tabulated quadrupole moment Q (Stone, IAEA, INDC(NDS)-0833, 2021). A site's number counts its element's sites in the structure's order.", "Spin–orbit coupling is left out, which can move the gradients at and beside Te. In our tests it moved some heavy elements' by next to nothing, and Bi's in Bi₂Se₃ by over half.", "The remaining notes are on the crystal's structure and ground state.", "r²SCAN+rVV10 puts Cu's and Ag's filled d levels too high, so such a compound's gap is typically 0.6 to 1.1 eV too narrow, and can close.", "With spin–orbit coupling a gap in r²SCAN+rVV10 is usually too narrow, so it needn't be nearer the real one than the gap without."], "caution": "Some of these results are doubtful; see the notes after them.", "structure": {"cell": {"a": 10.908, "b": 4.602, "c": 11.824}, "sites": [["Ag", "4c", 0.0566, 0.25, 0.0816], ["Ag", "4c", 0.0574, 0.25, 0.5475], ["Ba", "4c", 0.2543, 0.25, 0.8066], ["Te", "4c", 0.3149, 0.25, 0.5196], ["Te", "4c", 0.4794, 0.25, 0.1886]], "relaxed_in": "r²SCAN+rVV10", "starting_structure": "a calculated one from the Materials Project"}, "values": {"sites": {"Ag1": {"Vzz_1e21_V_per_m2": 3.48, "asymmetry": 0.57}, "Ag2": {"Vzz_1e21_V_per_m2": 1.43, "asymmetry": 0.98}, "Ba": {"Vzz_1e21_V_per_m2": -4.45, "asymmetry": 0.55, "Vzz_axis": "towards a neighbouring Te", "isotope": "137Ba", "quadrupole_coupling_size_MHz": 25.4, "highest_NQR_line_MHz": 13.3}, "Te1": {"Vzz_1e21_V_per_m2": -18.2, "asymmetry": 0.85}, "Te2": {"Vzz_1e21_V_per_m2": -22.2, "asymmetry": 1.0}}}, "ground_state": {"method": "r²SCAN+rVV10", "program": "our DFT code", "energy_above_hull_meV_per_atom": 0, "magnetic_order": "none"}, "notes_on_the_results": {"notes": ["Where the asymmetry is near 1, Vzz's sign and axis say little.", "The remaining notes are on the crystal's structure and ground state.", "An estimate puts this formula's other structure higher. It rests on a stored DFT result in VASP's r²SCAN+rVV10, shifted by a fit to the scale of our DFT code's r²SCAN+rVV10. Only the shift depends on a structure that a learned potential relaxed.", "The ground state's band edges weren't searched for again with spin–orbit coupling, so its gap with that may be too wide."]}, "run_times": {"this_property": ["Our DFT code, r²SCAN+rVV10 single point with electric field gradients (20 atoms, 72 k-points): 19 s on 16 vCPUs (AMD EPYC)."]}}